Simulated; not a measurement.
{"formula": "Ag2Cr2O7", "space_group": "C2/m", "property": "orbital make-up of the electronic states", "method": {"name": "r²SCAN, with Löwdin's projections of the states", "program": "our DFT code", "known_error": "In our tests on 61 crystals, our DFT code and VASP agreed within 0.05 eV on a centre and 1 point on a share nine times in ten, but another choice of orbitals often changes a share by 10 to 60% of itself, and typically moves a centre by 0.1 eV, or by 0.3 for an early metal's d and 0.7 for a metal's p."}, "notes": ["Our DFT code projects the states on free atoms' orbitals, made orthogonal by Löwdin's method, and our own script averages over energy, so counts and shares are approximate.", "A shell's centre is the mean energy of the middle 80% of its filled states, over all its element's atoms, and its marks are the means around their 10% and 90% points. Its count includes its share of the bonds, so a formally empty shell has one too.", "What a shell has below the lowest energy that is counted, as in the 2s bands of N, O and F, is left out, so its count can be short.", "Energies are from the valence-band top, and states are counted down to −12 eV. A shell may have gaps between its marks, so its centre is a mean and needn't be a level. Weight in a distant band can pull a mark far out, and the centre too.", "The shares of the highest filled and the lowest empty state are means over any states that are degenerate with them. Those within 0.3 eV can differ, since a flatter band nearby can outweigh that state.", "The rest of the states lies in shells that aren't named, such as most elements' outer s, or in no orbital, as between the atoms. Most metals' empty p shells aren't projected on, so their neighbours' counts and shares take in part of that weight.", "The remaining notes are on the crystal's structure and ground state.", "The gap in r²SCAN is typically 20 to 30% too narrow, by our tests."], "caution": "The crystal's structure or ground state is in some doubt; see the notes after the results.", "values": {"filled_shells": {"Ag 4d": {"electrons_per_atom": 9.7, "centre_eV": -1.75, "lower_mark_eV": -4.0, "upper_mark_eV": -0.6}, "Cr 3d": {"electrons_per_atom": 3.9, "centre_eV": -4.84, "lower_mark_eV": -6.0, "upper_mark_eV": -1.8}, "O 2p": {"electrons_per_atom": 4.7, "centre_eV": -3.72, "lower_mark_eV": -5.6, "upper_mark_eV": -1.3}}, "shares_within_0.3_eV_of_the_valence_band_top_percent": {"Ag 4d": 54, "O 2p": 38, "Cr 3d": 5, "the rest": 3}, "shares_within_0.3_eV_of_the_conduction_band_bottom_percent": {"Cr 3d": 55, "O 2p": 31, "Ag 4d": 3, "the rest": 11}, "shares_of_the_highest_filled_state_percent": {"Ag 4d": 49, "O 2p": 44, "Cr 3d": 5, "the rest": 2}, "shares_of_the_lowest_empty_state_percent": {"Cr 3d": 53, "O 2p": 27, "Ag 4d": 4, "the rest": 16}}, "structure": {"cell": {"a": 7.337, "b": 9.063, "c": 4.885, "beta": 103.05}, "sites": [["Ag", "4g", 0, 0.3042, 0], ["Cr", "4i", 0.2157, 0, 0.4097], ["O", "2c", 0, 0, 0.5], ["O", "4i", 0.3775, 0, 0.6987], ["O", "8j", 0.23, 0.147, 0.2245]], "relaxed_in": "r²SCAN", "starting_structure": "a calculated one from the Alexandria database"}, "ground_state": {"method": "r²SCAN", "program": "our DFT code", "energy_above_hull_meV_per_atom": 0, "magnetic_order": "none"}, "notes_on_the_results": {"notes": ["The remaining notes are on the crystal's structure and ground state.", "The crystal's relaxation moved far from the starting structure.", "The crystal's relaxation began in space group C2/c with 22 atoms in the primitive cell, and ended within 0.03 Å of the higher symmetry of space group C2/m."]}, "run_times": {"this_property": ["Our DFT code, r²SCAN single point with density of states (11 atoms, 150 k-points, 1,200-point k-mesh for the density of states): 20 s on 16 vCPUs (AMD EPYC)."]}}